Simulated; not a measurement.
{"stack_from_the_bottom_up": "Mo(110) | AlAu2-terminated AuAl(101)", "subject": "The electrical resistance and the adhesion of a clean, sharp join of two conductors, as at the floor of a via in a chip's wiring.", "series": ["Sharp joins with Mo(110) (what changes is the other conductor, and with it the match of the lattices)", "Sharp joins with AlAu2-terminated AuAl(101) (what changes is the other conductor, and with it the match of the lattices)"], "method": {"structure": "Plane-wave PAW r²SCAN in our DFT code, at 0 K, with a smooth cutoff centred on 450 eV and no spin–orbit coupling. The slab has 137 atoms and 93 Å², with vacuum beyond it and a dipole correction. Its crystals share one plane lattice, at which each bulk was relaxed along the normal. Each lead's outer planes keep that bulk's spacing, and the upper ones move as one block. The rest was relaxed with 10 k-points in the plane and 0.2 eV of Gaussian smearing, without spin.", "search": "The learned potentials PET-MAD-XS and PET-MAD proposed forms, in 900 relaxations and short anneals. Those varied each crystal's translation and twin, and the number of each lead's atoms at its face (by whole formula units), which come from or go to its bulk. The first, independent searches ended 0.01 and 0.03 J/m² over PET-MAD's lowest, and others went on from their forms, so a lower one may well exist. r²SCAN relaxed 6 forms, and the lowest is given, whose start PET-MAD had put 0.03 J/m² over its own. The potentials' search kept only forms whose leads stayed within 0.8 Å of their sites beneath their outermost atoms. This one went beyond that as r²SCAN relaxed it, so forms of its sort weren't searched, and a lower one may exist. Nor do the quoted tests of the relaxed depth cover such a form. The faces, their terminations and orientation, and the repeat were chosen, and not searched. The interfaces were kept sharp, so mixing and reaction weren't tried.", "resistance": "Landauer transmission at zero bias between two semi-infinite perfect crystals, from plane-wave PAW DFT in our DFT code, in r²SCAN, PBEsol, LAK (the meta-GGA of Lebeda, Aschebrock and Kümmel) and PBEsol+SOC (with spin–orbit coupling), all on one structure. The junction's potential comes from a slab of 259 atoms, with about 15 Å or more of each crystal, k-points that span 38 Å or more, a Gaussian smearing of 0.1 eV and no search for lower electronic states. Each crystal's potential comes from a bulk run of its own. The plane waves fade out smoothly around 450 eV in r²SCAN, 330 eV in PBEsol, 570 eV in LAK and 330 eV in PBEsol+SOC. The conductance per area, G, is averaged over the electrons' energies at 300 K, with the atoms at rest, and is summed over 62 inequivalent k-points in r²SCAN, on a fixed mesh of 12×10. With G₁ and G₂ the perfect crystals' ballistic conductances, the specific resistance is 1/G − (1/G₁ + 1/G₂)/2, a formula that takes the arriving electrons' directions to be randomised. 1 fΩ m² is 10⁻¹⁵ Ω m².", "adhesion": "The work of adhesion parts two materials. A bare lead is left with a perfect, pure face, for which any atoms come from or go to its bulk. The upper AuAl was also relaxed bare from its form in the stack, which ended 0.12 J/m² (3.7% of the work) over that face. Each half keeps the stack's plane lattice, and was shaken and relaxed by r²SCAN, with no search for reconstructions. The energies are single points with 20 k-points and 0.15 eV of smearing, extrapolated to none, each with a search for lower electronic states, which tries other magnetic orders in r²SCAN only. PBEsol and RPBE use r²SCAN's structures, scaled evenly to their own mean volume of the two leads."}, "checks_and_errors": {"resistance": "This method missed its lab check. On sharp joins of 27 pairs of elemental metals, the main method differed from the resistances measured in cold, mostly sputtered multilayers by a factor of 1.8 on average, with 16 too high, and several off by over threefold. A magnet counted by a quarter of the sum of its two spins' resistances. Without the 4 pairs that mix most in those samples the mean factor was 1.6. Where two pairs' measurements differ by over 75%, it ordered them rightly 83% of the time. Through a layer of h-BN it was many orders of magnitude under the one measurement, whose transferred sheet may not have been in clean contact. We found no usable measurement for a conducting liner, a residue or a compound's join. As a second code, SIESTA with TBtrans repeated 88 of our smaller junctions in PBEsol, on the same structures and by the same formula. Of those, 53 had a liner or residue, and 81 were drawn at random. It gave no result on 2 more. It hadn't finished 2 more. Our DFT code's whole resistance differed from SIESTA's by a median 1.9%, and by at most 17%.", "adhesion": "Works of adhesion missed our lab check, on 12 similar pairs, nearly all with Cu. Clean cells at 0 K differed from the measurements, most of which were made hot, by 99% of their size on average (10 too high).", "our_tests_of_these_stacks": "In 12 stacks, longer leads with refined k-points moved the resistance by under 4%, but by 9% through graphene. In eight, denser k-points moved the work by under 1%. Relaxing 4 Å more of each lead moved the work by up to 3%, and the resistance by up to 4% in six joins and by 5, 9 and 21% through three crystalline films. In 12 joins drawn at random, a search of twice the effort from another seed found a form over 0.01 J/m² lower once, by 0.02 J/m². Another orientation can change both values far more. ", "limits": "A real join is often rough, mixed or contaminated. A small repeat has no widely spaced misfit dislocations, and fixes the crystals' orientation and strain."}, "layers_in_r²SCAN": {"lower Mo": {"crystal": "bcc", "surface_cells": 13, "principal_strains_in_the_plane_percent": [1.7, -0.3], "strain_along_the_normal_percent": -0.7}, "upper AuAl": {"crystal": "space group P2_1/m", "surface_cells": 3, "principal_strains_in_the_plane_percent": [0.3, -1.7], "strain_along_the_normal_percent": 1.2, "least_angle_between_its_closest_rows_and_those_of_the_crystal_below_deg": 6}, "atoms_added_to_the_lower_and_the_upper_lead's_perfect_face": [0, 0]}, "resistance": {"by_method": {"r²SCAN": {"specific_resistance_fOhm_m2": 2.57, "conductance_per_fOhm_m2": 0.2619, "perfect_crystal's_ballistic_conductance_per_fOhm_m2": {"lower Mo": 1.15, "upper AuAl": 0.615}, "percent_of_channels_reflected": {"lower Mo": 77.1, "upper AuAl": 57.4}, "percent_that_must_reflect_for_want_of_a_channel_at_the_same_wavevector_of_this_cell": {"lower Mo": 46.0, "upper AuAl": 0.0}, "change_in_the_resistance_on_every_other_k_point_percent": 0.7}, "PBEsol": {"specific_resistance_fOhm_m2": 2.43, "conductance_per_fOhm_m2": 0.274, "perfect_crystal's_ballistic_conductance_per_fOhm_m2": {"lower Mo": 1.18, "upper AuAl": 0.629}, "percent_of_channels_reflected": {"lower Mo": 76.7, "upper AuAl": 56.4}, "percent_that_must_reflect_for_want_of_a_channel_at_the_same_wavevector_of_this_cell": {"lower Mo": 46.0, "upper AuAl": 0.0}, "change_in_the_resistance_on_every_other_k_point_percent": 0.9}, "LAK": {"specific_resistance_fOhm_m2": 2.7, "conductance_per_fOhm_m2": 0.2522, "perfect_crystal's_ballistic_conductance_per_fOhm_m2": {"lower Mo": 1.11, "upper AuAl": 0.614}, "percent_of_channels_reflected": {"lower Mo": 77.2, "upper AuAl": 58.9}, "percent_that_must_reflect_for_want_of_a_channel_at_the_same_wavevector_of_this_cell": {"lower Mo": 45.0, "upper AuAl": 0.0}, "change_in_the_resistance_on_every_other_k_point_percent": -0.5}, "PBEsol+SOC": {"specific_resistance_fOhm_m2": 2.5, "conductance_per_fOhm_m2": 0.2668, "perfect_crystal's_ballistic_conductance_per_fOhm_m2": {"lower Mo": 1.16, "upper AuAl": 0.613}, "percent_of_channels_reflected": {"lower Mo": 77.0, "upper AuAl": 56.5}, "percent_that_must_reflect_for_want_of_a_channel_at_the_same_wavevector_of_this_cell": {"lower Mo": 47.0, "upper AuAl": 0.0}, "change_in_the_resistance_on_every_other_k_point_percent": -0.4}}, "range_across_methods_as_percent_of_their_mean": 10.5, "what_it_adds_to_a_via_of_10_by_10_nm_in_r²SCAN_ohm": 25.7, "specific_resistance_if_the_join_scattered_every_electron_at_random_from_r²SCAN's_leads_fOhm_m2": 1.25}, "adhesion": {"lower Mo | upper AuAl": {"work_of_adhesion_J_m2": {"r²SCAN": 3.11, "PBEsol": 3.31, "RPBE": 2.5}, "work_functions_of_the_parted_faces_in_r²SCAN_eV": {"lower half": 4.49, "upper half": 4.83}}}, "other_low_forms": [{"r²SCAN_energy_over_the_given_form_J_m2": 0.021, "r²SCAN_specific_resistance_fOhm_m2": 2.48, "doubts": ["Some of these results are doubtful; see the notes after them."], "notes": ["The upper AuAl is distorted. In each repeat 1 Al site, 1.9 Å beneath its perfect face, has no such atom within 0.8 Å. The nearest Al to it is 0.87 Å away, and 0.6 Å further out."], "notes_on_the_results": {"doubts": ["In r²SCAN: a crystal's potential in the slab strays from its bulk's by over 0.15 eV somewhere, so the slab may be too short."]}}, {"r²SCAN_energy_over_the_given_form_J_m2": 0.12, "PBEsol_single_point_energy_over_the_given_form_J_m2": 0.125, "RPBE_single_point_energy_over_the_given_form_J_m2": 0.115, "r²SCAN_specific_resistance_fOhm_m2": 2.33, "doubts": ["Some of these results are doubtful; see the notes after them."], "notes": ["It's the lowest relaxed form whose leads are whole, and rebuilt ones that aren't listed may lie under it."], "notes_on_the_results": {"doubts": ["In r²SCAN: a crystal's potential in the slab strays from its bulk's by over 0.15 eV somewhere, so the slab may be too short."]}}], "with_copper_for_comparison": {"Cu(111) | Mo(110)": {"specific_resistance_fOhm_m2": {"r²SCAN": 1.46, "PBEsol": 1.39, "LAK": 1.53}, "work_of_adhesion_J_m2": {"r²SCAN": 3.58, "PBEsol": 3.82, "RPBE": 2.85}}, "Cu(111) | AlAu2-terminated AuAl(101)": {"specific_resistance_fOhm_m2": {"r²SCAN": 0.923, "PBEsol": 0.904, "LAK": 0.941, "PBEsol+SOC": 0.94}, "work_of_adhesion_J_m2": {"r²SCAN": 2.33, "PBEsol": 2.49, "RPBE": 1.66}}}, "bonds_and_charges_in_r²SCAN": {"lower Mo | upper AuAl": {"spacing_of_the_two_first_layers_A": 2.29, "their_ranges_of_heights_A": [0.17, 0.27], "pairs_of_the_two_materials": {"Mo-Al": {"shortest_A": 2.66, "within_3.19_A": {"per_nm2": 22.7, "mean_A": 2.86}}, "Mo-Au": {"shortest_A": 2.73, "within_3.37_A": {"per_nm2": 22.7, "mean_A": 2.97}}}, "atoms_at_the_interface": {"lower Mo": {"Mo": {"atoms": 13, "mean_bader_charge_e": -0.02}}, "upper AuAl": {"Au": {"atoms": 6, "mean_bader_charge_e": -1.63}, "Al": {"atoms": 7, "mean_bader_charge_e": 1.4}}}}, "the leads' deeper relaxed planes": {"lower Mo": {"Mo": {"atoms": 26, "mean_bader_charge_e": 0.02}}, "upper AuAl": {"Al": {"atoms": 11, "mean_bader_charge_e": 1.86}, "Au": {"atoms": 12, "mean_bader_charge_e": -1.77}}}, "net_bader_charge_e_per_nm2": {"lower Mo": 0.2, "upper AuAl": -0.2}}, "notes": ["The upper AuAl is partly rebuilt. In each repeat 1 Al site, 1.9 Å beneath its perfect face, has no such atom within 0.8 Å. The nearest Al to it is 1.77 Å away, and 1.5 Å further out.", "In r²SCAN, PBEsol and PBEsol+SOC: a crystal's potential in the slab strays from its bulk's by over 0.15 eV somewhere, so the slab may be too short."], "structure": {"about": "The relaxed slab. Its first 26 atoms and its next 36 are perfect crystal, which the lower and the upper lead continue.", "cell_A": [[9.6026, 0.0, 0.0], [3.6434, 9.6389, 0.0], [0.0, 0.0, 36.0]], "atoms_A": [["Mo", 5.833, 3.707, 8.713], ["Mo", 8.508, 2.966, 8.713], ["Mo", 1.579, 2.224, 8.713], ["Mo", 4.254, 1.483, 8.713], ["Mo", 6.928, 0.741, 8.713], ["Mo", 0.0, 0.0, 8.713], ["Mo", 6.318, 8.897, 8.713], ["Mo", 8.992, 8.156, 8.713], ["Mo", 11.667, 7.415, 8.713], ["Mo", 4.738, 6.673, 8.713], ["Mo", 7.413, 5.932, 8.713], ["Mo", 10.087, 5.19, 8.713], ["Mo", 3.159, 4.449, 8.713], ["Mo", 6.381, 2.224, 6.5], ["Mo", 9.055, 1.483, 6.5], ["Mo", 2.127, 0.741, 6.5], ["Mo", 4.801, 0.0, 6.5], ["Mo", 11.119, 8.897, 6.5], ["Mo", 4.191, 8.156, 6.5], ["Mo", 6.865, 7.415, 6.5], ["Mo", 9.54, 6.673, 6.5], ["Mo", 2.611, 5.932, 6.5], ["Mo", 5.286, 5.19, 6.5], ["Mo", 7.96, 4.449, 6.5], ["Mo", 10.635, 3.707, 6.5], ["Mo", 3.706, 2.966, 6.5], ["Al", 2.21, 2.453, 23.676], ["Al", 4.639, 8.879, 23.676], ["Al", 3.425, 5.666, 23.676], ["Al", 6.965, 0.628, 24.272], ["Al", 9.394, 7.054, 24.272], ["Al", 8.18, 3.841, 24.272], ["Au", 10.593, 4.76, 24.496], ["Au", 9.379, 1.547, 24.496], ["Au", 11.808, 7.973, 24.496], ["Au", 4.514, 1.57, 24.572], ["Au", 6.943, 7.996, 24.572], ["Au", 5.728, 4.783, 24.572], ["Au", 6.743, 2.558, 26.206], ["Au", 9.172, 8.984, 26.206], ["Au", 7.957, 5.771, 26.206], ["Au", 4.307, 9.008, 26.282], ["Au", 3.092, 5.795, 26.282], ["Au", 1.878, 2.582, 26.282], ["Al", 4.291, 3.5, 26.506], ["Al", 3.077, 0.287, 26.506], ["Al", 5.506, 6.713, 26.506], ["Al", 9.046, 1.676, 27.102], ["Al", 11.475, 8.102, 27.102], ["Al", 10.261, 4.889, 27.102], ["Al", 6.428, 0.842, 28.122], ["Al", 8.857, 7.268, 28.122], ["Al", 7.642, 4.055, 28.122], ["Al", 5.224, 8.656, 28.718], ["Al", 4.01, 5.444, 28.718], ["Al", 2.795, 2.231, 28.718], ["Au", 5.209, 3.149, 28.942], ["Au", 7.638, 9.575, 28.942], ["Au", 6.423, 6.362, 28.942], ["Au", 12.375, 9.598, 29.018], ["Au", 11.161, 6.385, 29.018], ["Au", 9.946, 3.172, 29.018], ["Mo", 4.192, 8.104, 15.275], ["Mo", 6.857, 7.4, 15.253], ["Mo", 9.552, 6.701, 15.375], ["Mo", 2.594, 5.931, 15.397], ["Mo", 5.282, 5.212, 15.284], ["Mo", 7.946, 4.479, 15.268], ["Mo", 10.634, 3.718, 15.33], ["Mo", 3.719, 2.981, 15.349], ["Mo", 6.393, 2.203, 15.405], ["Mo", 9.06, 1.461, 15.3], ["Mo", 2.143, 0.742, 15.364], ["Mo", 4.755, 0.018, 15.239], ["Mo", 11.147, 8.913, 15.338], ["Mo", 4.73, 6.66, 13.123], ["Mo", 7.418, 5.934, 13.124], ["Mo", 10.098, 5.2, 13.159], ["Mo", 3.16, 4.448, 13.157], ["Mo", 5.834, 3.693, 13.142], ["Mo", 8.509, 2.961, 13.145], ["Mo", 1.58, 2.232, 13.153], ["Mo", 4.256, 1.489, 13.14], ["Mo", 6.938, 0.739, 13.152], ["Mo", 0.011, 0.002, 13.131], ["Mo", 6.303, 8.902, 13.112], ["Mo", 8.995, 8.157, 13.142], ["Mo", 11.663, 7.418, 13.16], ["Mo", 5.288, 5.188, 10.929], ["Mo", 7.965, 4.445, 10.931], ["Mo", 10.635, 3.71, 10.935], ["Mo", 3.705, 2.968, 10.933], ["Mo", 6.382, 2.222, 10.932], ["Mo", 9.058, 1.486, 10.934], ["Mo", 2.131, 0.748, 10.929], ["Mo", 4.804, 0.004, 10.928], ["Mo", 11.123, 8.899, 10.933], ["Mo", 4.184, 8.156, 10.924], ["Mo", 6.866, 7.415, 10.925], ["Mo", 9.543, 6.677, 10.931], ["Mo", 2.611, 5.929, 10.931], ["Au", 7.604, 6.056, 17.622], ["Au", 8.604, 3.046, 17.547], ["Au", 9.271, 8.624, 17.606], ["Au", 3.056, 4.296, 17.751], ["Au", 3.866, 9.524, 17.619], ["Au", 4.772, 6.656, 17.691], ["Al", 6.464, 8.804, 17.492], ["Al", 5.875, 3.823, 17.479], ["Al", 4.395, 1.48, 17.558], ["Al", 10.139, 5.186, 17.595], ["Al", 1.506, 2.202, 17.537], ["Al", 11.723, 7.522, 17.651], ["Al", 7.681, 4.297, 19.561], ["Al", 7.337, 0.815, 17.741], ["Al", 8.986, 7.089, 19.545], ["Al", 2.858, 2.263, 19.977], ["Al", 4.986, 8.866, 19.868], ["Al", 4.204, 5.194, 19.939], ["Au", 6.322, 6.594, 20.214], ["Au", 5.435, 2.856, 19.833], ["Au", 7.575, 9.543, 19.836], ["Au", 9.987, 3.182, 20.064], ["Au", 8.435, 0.065, 20.098], ["Au", 11.3, 6.122, 19.829], ["Au", 2.547, 4.17, 21.804], ["Au", 1.254, 0.99, 21.804], ["Au", 3.737, 7.319, 21.672], ["Au", 6.098, 0.831, 21.752], ["Au", 8.463, 7.522, 21.962], ["Au", 7.132, 4.207, 21.998], ["Al", 9.649, 5.128, 21.945], ["Al", 8.423, 1.937, 21.965], ["Al", 10.953, 8.199, 21.963], ["Al", 4.817, 3.142, 22.531], ["Al", 3.626, 0.145, 22.561], ["Al", 6.007, 6.535, 22.723]]}, "run_times": ["r²SCAN relaxation of a bulk crystal, in our DFT code (1 atoms): 4 s on 8 vCPUs (AMD EPYC).", "r²SCAN relaxation of a bulk crystal, in our DFT code (8 atoms): 30 s on 16 vCPUs (AMD EPYC).", "r²SCAN relaxation of the bulk crystals on their common plane lattice, in our DFT code (8 atoms): 71 s on 16 vCPUs (AMD EPYC).", "search for the stack's forms with the learned potentials PET-MAD-XS and PET-MAD, 4 runs (137 atoms): 723 to 1,367 s each on 16 vCPUs (AMD EPYC, Intel Xeon).", "r²SCAN relaxation of the stack, in our DFT code, 6 runs (135 to 139 atoms): 848 to 4,726 s each on 16 vCPUs (Intel Xeon, Intel Xeon Platinum 8488C).", "r²SCAN single point of a strained bulk crystal, in our DFT code (8 atoms): 216 s on 16 vCPUs (AMD EPYC).", "r²SCAN single point, in our DFT code, 3 runs (137 atoms): 809 to 1,104 s each on 32 vCPUs (AMD EPYC, Intel Xeon).", "r²SCAN relaxation of one of the parted halves, in our DFT code, 3 runs (65 to 72 atoms): 77 to 232 s each on 16 vCPUs (AMD EPYC, Intel Xeon).", "r²SCAN single point, in our DFT code, 2 runs (65 to 72 atoms): 504 to 969 s each on 16 vCPUs (AMD EPYC, Intel Xeon).", "PBEsol relaxation of a bulk crystal, in our DFT code (1 atoms): 6 s on 8 vCPUs (AMD EPYC).", "PBEsol relaxation of a bulk crystal, in our DFT code (8 atoms): 33 s on 16 vCPUs (AMD EPYC).", "PBEsol single point, in our DFT code, 2 runs (65 to 72 atoms): 211 to 1,547 s each on 16 vCPUs (AMD EPYC, Intel Xeon Platinum 8259CL).", "RPBE relaxation of a bulk crystal, in our DFT code (1 atoms): 6 s on 8 vCPUs (AMD EPYC).", "RPBE relaxation of a bulk crystal, in our DFT code (8 atoms): 38 s on 16 vCPUs (AMD EPYC).", "RPBE single point, in our DFT code, 2 runs (65 to 72 atoms): 222 to 561 s each on 16 vCPUs (AMD EPYC, Intel Xeon).", "PBEsol single point, in our DFT code (137 atoms): 670 s on 32 vCPUs (AMD EPYC).", "RPBE single point, in our DFT code (137 atoms): 714 s on 32 vCPUs (Intel Xeon).", "r²SCAN transmission in our DFT code, 3 runs (259 atoms): 132 to 142 s each on one H100.", "PBEsol transmission in our DFT code (259 atoms): 123 s on one H100.", "LAK transmission in our DFT code (259 atoms): 192 s on one H100.", "PBEsol+SOC transmission in our DFT code (259 atoms): 678 s on one H100.", "PBEsol single point, in our DFT code (137 atoms): 39 s on one H100.", "RPBE single point, in our DFT code (137 atoms): 37 s on one H100."]}